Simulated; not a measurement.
{"formula": "Ba2ZnN2", "space_group": "I4/mmm", "property": "point defect", "of": {"defect": "Ni on Zn's site"}, "method": {"name": "r²SCAN supercell at one k-point, searched from several starting structures in PBEsol, corrected for its size, and set against HSE06's band edges", "program": "VASP 6.6.1, with our DFT code for the band edges and the permittivity, and pydefect 0.10.1 for the correction", "known_error": "Twenty-nine levels of Ti to Cu, nearly all in tetrahedral semiconductors, were 0.2 eV from measured ones on average, but both in gaps of over 3.5 eV were 0.8 too high; formation energies were 0.5 eV off for Schottky and Frenkel pairs, nearly all in halides, and a like calculation of neutral oxygen vacancies was 0.8 eV off."}, "notes": ["Charges from +2 to −2 were calculated, in a supercell of 60 atoms whose images lie 11.8 Å apart. There, at one mean-value k-point, away from Γ, VASP relaxed 22 defect structures with PBEsol, and then, with r²SCAN, the best at each charge that the defect held. A relaxation stops, often at its first step in the second functional, once it is predicted to gain under 4 meV more in the first or 8 meV in the second, and that gain is counted. One that runs out of steps may have up to 50 meV left. The size correction (after Kumagai and Oba) uses a static permittivity of 23 to 32 by axis.", "An electron that might trap itself beside it wasn't sought. Only the nearest neighbours are listed, so longer bonds may be left out."], "caution": "Some of these results are doubtful; see the notes after them.", "values": {"stable_charges": null, "transition_levels": null, "formation_energy_with_fermi_level_at_valence_band_top_eV": null, "formation_energy_with_fermi_level_in_mid_gap_eV": null}, "structure": {"cell": {"a": 4.175, "c": 12.904}, "sites": [["Ba", "4e", 0, 0, 0.3444], ["Zn", "2a", 0, 0, 0], ["N", "4e", 0, 0, 0.1409]], "relaxed_in": "r²SCAN", "starting_structure": "a measured one from the Crystallography Open Database"}, "ground_state": {"method": "r²SCAN", "program": "our DFT code", "energy_above_hull_meV_per_atom": 0, "magnetic_order": "none"}, "notes_on_the_results": {"notes": ["The band edges are HSE06's, by our DFT code, 1.3 eV apart. Aligned by the mean electrostatic potential, HSE06's valence-band top lies 0.47 eV below r²SCAN's, and its conduction-band bottom 0.14 eV above r²SCAN's, whose gap is 0.66 eV with the supercell's settings. Unless it is said below, a deep level stays put while those edges move, so its depth changes by that edge's shift.", "The defect's levels aren't settled, since at a charge of −1 a run didn't finish or didn't settle.", "The study goes on without counting those runs of the defect, so none of the numbers below is settled. That leaves no calculated state at a charge of −1, though one there may be stable. It may lie far lower, so any formation energy below may be far too high, and any charge beyond those that were calculated is a guess. As the Fermi level rises through the gap, the defect's charge goes from +2 to 0. (+2/0) lies 0.05 eV above the valence-band top and 1.22 eV below the conduction-band bottom. It takes more than one electron at once, and there the charge +1 lies 0.30 eV higher. But the hole at +1 is taken to move with the valence-band top, and those at +2 aren't, in much the same structure, so a negative U isn't shown.", "At a charge of 0, with two unpaired electrons and 59% of the atoms' spin on one Ni, it has 2 N at 1.74 Å, where Zn had 2 N at 1.82 Å. At a charge of +2, it has 2 N at 1.67 Å, where Zn had 2 N at 1.82 Å.", "Formation energy, not settled: 0.01 eV with the Fermi level in mid-gap (−0.09 eV at the valence-band top and 0.01 eV at the conduction-band bottom), under the conditions of growth that favour the defect most, with chemical potentials, counted from the elements at 0 K, of −0.34 eV for Ni and −0.24 eV for Zn, in equilibrium with N₂ gas at 1000 K and 1 bar, solid Ba₁₂N₇ from our own calculations and solid BaNiN from the Materials Project. Where the energy is below zero, the defect would form until it had moved the Fermi level.", "At a charge of +2 the defect can capture an electron from the conduction-band bottom, which frees 0.92 eV. Its luminescence isn't settled, since its levels aren't, so these numbers are only for information. The atoms then move, by 1.7 amu^½ Å in mass-weighted distance, and give 0.26 eV to phonons, so the emission peaks at 0.66 eV. Of that relaxation, 0.18 eV is the correction for the cell's size, mostly for the ions' polarisation beyond it. The motion and its forces are only those within the cell. They relax too little within the cell for the phonons' energy to be told from noise, but by a classical estimate the band is 0.27 eV wide at half its height at 300 K. As it came, that energy is 53 meV, for a Huang–Rhys factor of 4.9, which is only for information. The two states' parabolas cross 0.42 eV up, which is the classical barrier to capture without light. Any error in HSE06's gap passes into these energies. This capture is at the level (+2/+1), 0.35 eV above the valence-band top and 0.92 eV below the conduction-band bottom. That isn't among the levels above, since the state at a charge of +1 misses being stable by 0.30 eV where it comes nearest. In that state, with one unpaired electron and 46% of the atoms' spin on one Ni, it has 2 N at 1.72 Å, where Zn had 2 N at 1.82 Å.", "At a charge of −1 at least one starting structure didn't settle, or rearranged the whole cell, and is left out. Where Ni has a partly filled d or f shell, its levels are less sure, since r²SCAN misplaces such a shell. At a charge of −2 a state with two unpaired electrons lay lowest in PBEsol, but had some of its charge in a band. So the one that was kept, with no unpaired electrons, may be an excited state, and that charge more stable than it seems. That near the valence-band top, and at so high a charge, (+2/0) may not lie in the gap at all, given the error of the correction for the cell's size. (+2/0) lies inside r²SCAN's own valence band, and is in the gap only if it really stays put while that edge moves to HSE06's.", "The remaining notes are on the crystal's structure and ground state.", "At its size, the gap in r²SCAN is typically 20 to 40% too narrow, by our tests, and can be under half the real one."]}, "run_times": {"this_property": ["Our DFT code, r²SCAN single point (5 atoms, 100 k-points): 3 s on 4 vCPUs (Intel Xeon 6975P-C).", "Our DFT code, HSE06 single point with band energies (5 atoms, 147 k-points, bands at 1 k-point): 31 s on 16 vCPUs (AMD EPYC).", "Our DFT code, r²SCAN single point with band energies (5 atoms, 147 k-points, bands at 4 k-points): 6 s on 4 vCPUs (AMD EPYC).", "Our DFT code, r²SCAN DFPT Γ-point phonons, permittivity and Born charges with their ground state (5 atoms, 400 k-points, further k-points of its own for the field's response): 21 s on 16 vCPUs (AMD EPYC).", "pydefect, finite-size charge corrections, 24 runs: 2 to 3 s each on 4 vCPUs (AMD EPYC), summing to 62 s.", "Its runs, timed or not, include those on the perfect crystal, and any on an element, but not those behind its hull of competing phases."]}}